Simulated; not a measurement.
{"formula": "K2AgCdCl5", "space_group": "Cmc2_1", "property": "effective masses", "method": {"name": "r²SCAN+rVV10 without spin–orbit coupling or phonons, as the bare bands' conductivity masses, averaged over each edge's carriers at 300 K", "program": "The DFT code and BoltzTraP2 26.3.1", "known_error": "We have no test on bands as narrow as its holes', whose masses depend strongly on the functional, and whose real carriers often hop as small polarons, while in our tests the electrons' masses of 12 semiconductors were 8% off HSE06's."}, "notes": ["A carrier's mass is the harmonic mean over directions.", "The distance to the next band is the least at one k-point, among the states within 0.1 eV of the edge.", "Values are capped at 50 mₑ. A heavier mass is only rough, and the interpolation's noise can make it far too light.", "Coordinates of k are in the reciprocal axes of the conventional cell.", "The remaining notes are on the crystal's structure and ground state.", "r²SCAN+rVV10 puts Cu's and Ag's filled d levels too high, so such a compound's gap is typically 1 to 2 eV too narrow, and can close."], "caution": "The crystal's structure or ground state is in some doubt; see the notes after the results.", "structure": {"cell": {"a": 4.038, "b": 17.599, "c": 12.905}, "sites": [["K", "4a", 0, 0.1064, 0], ["K", "4a", 0, 0.1342, 0.3829], ["Ag", "4a", 0, 0.4773, 0.2313], ["Cd", "4a", 0, 0.2116, 0.6722], ["Cl", "4a", 0, 0.0665, 0.6283], ["Cl", "4a", 0, 0.2792, 0.0336], ["Cl", "4a", 0, 0.3061, 0.3074], ["Cl", "4a", 0, 0.3584, 0.6878], ["Cl", "4a", 0, 0.4932, 0.9176]], "relaxed_in": "r²SCAN+rVV10", "starting_structure": "a calculated one from the Alexandria database"}, "values": {"electron_mass_mₑ": 0.44, "electron_masses_by_direction_mₑ": {"along a": 0.39, "along b": 0.45, "along c": 0.49}, "electron_density_of_states_mass_mₑ": 0.43, "effective_density_of_conduction_states_at_300_K_per_cm3": 7.1e+18, "conduction_bottom_at": "Γ", "distance_to_the_next_conduction_band_eV": 0.62, "hole_mass_mₑ": 3.8, "hole_masses_by_direction_mₑ": {"along c": 2.4, "along a": 2.8, "along b": "over 50"}, "hole_density_of_states_mass_mₑ": 5.0, "effective_density_of_valence_states_at_300_K_per_cm3": 2.8e+20, "valence_top_at": "zone-boundary point k = (0, 1, 0)", "distance_to_the_next_valence_band_eV": 0.0}, "ground_state": {"method": "r²SCAN+rVV10", "program": "dft", "energy_above_hull_meV_per_atom": 18, "magnetic_order": "none"}, "notes_on_the_results": {"notes": ["The valence band comes within 0.02 eV of its top at Γ too.", "Holes, whose edge lies at the zone-boundary point k = (0, 1, 0): 2.42 mₑ along c, 2.79 along a and 87 along b, with a harmonic mean of 3.83. Their band comes within 0.02 eV of that edge at Γ, where the gap counts as direct. Their density-of-states mass, with all bands and valleys, is 5.04 mₑ. At the edge's own wavevector, the next band lies 0.21 eV lower. Among the states within 0.1 eV of the edge, that vertical distance falls to zero.", "The remaining notes are on the crystal's structure and ground state.", "The crystal's relaxation moved far from the starting structure."]}, "run_times": {"this_property": ["r²SCAN+rVV10 single point with band energies, 6 runs (18 atoms, 24 k-points): from 12 s (bands at 28 k-points) to 82 s (bands at 320 k-points) on 16 vCPUs (Intel Xeon), summing to 5.1 min.", "r²SCAN+rVV10 single point with band energies (18 atoms, 24 k-points, bands at 1 k-point): 22 s on 4 vCPUs (Intel Xeon).", "BoltzTraP2, band interpolation and Boltzmann transport (18 atoms, 6 bands, 342 irreducible k-points): 13 s on 4 vCPUs (AMD EPYC).", "Together these used 84 vCPU-minutes."]}}